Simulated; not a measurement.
{"formula": "LaNbVO6", "space_group": "C2", "property": "piezoelectric response", "method": {"name": "r²SCAN+U (U = 1 eV on V), from the Berry phases and stresses of strained cells, the Born charges and the vibrations at Γ, at 0 K", "program": "dft", "known_error": "In our tests of r²SCAN on three crystals like wurtzite, d₃₃ was 2 to 20% from the measured one, and a soft crystal's coefficients, or those whose electrons' and atoms' parts largely cancel, can be much further off; none of those tests was on a magnet."}, "notes": ["The remaining notes are on the crystal's structure and ground state.", "r²SCAN+U can choose the wrong magnetic order, or give one to a crystal that really has none.", "A U can give moments to a compound with one d electron that really has none, as it does the metal SrVO₃, and VO₂, whose ions really pair."], "caution": "The crystal's structure or ground state is in some doubt; see the notes after the results.", "structure": {"cell": {"a": 5.113, "b": 9.087, "c": 5.185, "beta": 91.37}, "sites": [["La", "2a", 0, 0, 0], ["Nb", "2b", 0, 0.6605, 0.5], ["V", "2b", 0, 0.3352, 0.5], ["O", "4c", 0.125, 0.4973, 0.2874], ["O", "4c", 0.1817, 0.1861, 0.2864], ["O", "4c", 0.1961, 0.8142, 0.2968]], "relaxed_in": "r²SCAN+U (U = 1 eV on V)", "starting_structure": "a calculated one from the Alexandria database"}, "values": {"largest_longitudinal_e_C_per_m2": null, "largest_longitudinal_d_pC_per_N": null, "largest_shear_d_pC_per_N": null, "size_of_hydrostatic_d_pC_per_N": null, "largest_longitudinal_g_mV_m_per_N": null, "largest_thickness_coupling_k2_percent": null, "largest_shear_thickness_coupling_k2_percent": null, "largest_clamped_film_e31f_C_per_m2": null, "largest_harvesting_figure_GPa": null, "e_C_per_m2": null, "d_pC_per_N": null}, "ground_state": {"method": "r²SCAN+U", "program": "dft", "energy_above_hull_meV_per_atom": 61, "magnetic_order": "ferromagnetic", "kind_of_order_is_decided_in_this_method": false}, "notes_on_the_results": {"notes": ["No reliable coefficients were found. A vibration at Γ is imaginary, at 62i cm⁻¹, so in r²SCAN+U the crystal would distort, unless zero-point motion or heat holds it. The response to a strain is given only at a minimum. That vibration's kinetic energy is 44% V, 42% Nb and 13% O. Moving the atoms along the vibration at 62i cm⁻¹ would lower the space group to P1.", "The remaining notes are on the crystal's structure and ground state.", "The magnetic order is undecided, since the lowest states are too close to rank with confidence.", "The gap depends on the order: in r²SCAN+U and on the same k-points, another state, with opposed spins and no net moment, has a gap that is 0.07 eV wider."]}, "run_times": {"this_property": ["r²SCAN+U finite-difference Γ-point phonons with their ground state (9 atoms, 192 k-points, spin-polarised): 6.2 min on 16 vCPUs (AMD EPYC).", "r²SCAN+U single point with Berry-phase polarisation, 28 runs (9 atoms, 448 k-points, spin-polarised): 20 to 89 s each on 16 vCPUs, summing to 21 min.", "HSE06 single point (9 atoms, 72 k-points, spin-polarised): 13 min on 16 vCPUs (AMD EPYC).", "HSE06 DFPT permittivity and Born charges with their ground state (9 atoms, 72 k-points, further k-points of its own for the field's response, spin-polarised): 3.6 min on 32 vCPUs (Intel Xeon).", "Together these used 13 vCPU-hours."]}}